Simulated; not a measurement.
{"formula": "Mg3Ag2Zn", "space_group": "Cmmm", "property": "optical response and colour of a metal", "method": {"name": "r²SCAN", "program": "dft", "known_error": "In our tests on 21 metals, its reflectance near 633 nm missed the measured one by 4 percentage points in the median, but by 19 to 28 in copper, TiN and AuAl₂, and in an earlier test by 38 in VN."}, "notes": ["The spectrum is that of independent particles, without local fields or spin–orbit coupling. The free electrons' damping isn't calculated, but taken as 0.1 eV. The transitions between bands are smeared by 0.1 eV, and their lifetimes, which would smooth peaks and dips, are left out.", "A reflectance is a flat surface's at normal incidence, and the colour is that of its mirror reflection in daylight. They and ε are means over polarisations. The film is free-standing and has that mean ε, and the sunlight is AM1.5G. The sphere is far smaller than the wavelength, and a value for a range is a mean over photon energy.", "r²SCAN puts the filled d bands of Ag too high, so any transitions from them begin too low, in a true metal by some tenths of an eV.", "The lowest plasmon is taken as the first energy at which ε₁ rises through zero with an ε₂ under 2, or under 5 if that zero is sharp. The strongest peak of energy loss can lie far higher. Over 8 eV ε₁ often grazes zero, so the plasmon can be many eV wide, and another zero could have counted. Its energy hasn't been tested against measurement."], "structure": {"cell": {"a": 4.639, "b": 13.941, "c": 3.3}, "sites": [["Mg", "2a", 0, 0, 0], ["Mg", "4i", 0, 0.3341, 0], ["Ag", "4j", 0, 0.1664, 0.5], ["Zn", "2c", 0.5, 0, 0.5]], "relaxed_in": "r²SCAN", "starting_structure": "a calculated one from the Alexandria database"}, "values": {"unscreened_plasma_energy_of_free_electrons_eV": 7.86, "least_unscreened_plasma_energy_over_polarisations_eV": 7.67, "polarisation_of_plasmon_and_onset": "none, as they are those of the mean ε", "lowest_plasmon_eV": 9.27, "interband_onset_eV": null, "reflectance_percent": {"450 nm": 85, "550 nm": 83, "633 nm": 82, "650 nm": 81}, "permittivity_at_633_nm": {"ε1": -27, "ε2": 19}, "interband_ε2": {"0.5 eV": 43, "0.75 eV": 35, "1 eV": 24, "1.25 eV": 26, "1.5 eV": 36, "2 eV": 17, "3 eV": 3.6, "5 eV": 1.9}, "plasmonic_quality_−ε1/ε2_at_633_nm": 1.4, "colour_CIELAB": {"L*": 93, "a*": -1, "b*": -1, "C*": 1}, "sunlight_absorbed_by_an_opaque_piece_percent": 17, "daylight_through_a_10_nm_film_percent": 20, "width_of_hyperbolic_range_eV": 0.0, "absorption_of_a_small_sphere_in_water_um2_per_um3": {"400 to 700 nm": 8.2, "700 to 1350 nm": 2.6}, "mean_interband_ε2_from_800_to_2500_nm": 31}, "ground_state": {"method": "r²SCAN", "program": "dft", "energy_above_hull_meV_per_atom": 19, "magnetic_order": "none"}, "notes_on_the_results": {"notes": ["The free electrons' plasma energy is 7.86 eV (8.1 along a, 7.7 along b and 7.9 along c). With the transitions between bands, the lowest plasmon lies at 9.27 eV, where the mean ε₁ rises through zero and ε₂, with the free electrons' part, is 1.1.", "Up to 8 eV, the mean ε₂ of the transitions between bands has a local peak of 36 at 1.5 eV. It is already over 1 at 0.3 eV, the lowest energy that is looked at, so no onset is given. A clear window, in which it stays under 1 just above the plasmon, is looked for only where the plasmon lies under 5 eV.", "The absorption of a small sphere of it in water has no strong, clear peak between 0.5 and 5 eV, but rises to 280 μm² per μm³ by 5 eV. The sphere's plasmon needs ε₁ near −3.5 and a small ε₂."]}, "run_times": {"this_property": ["r²SCAN single point with independent-particle optics (6 atoms, 560 k-points, 140-point k-mesh for the optics, 74 bands, k·p interpolation between the k-points): 51 s on 4 vCPUs (AMD EPYC)."]}}